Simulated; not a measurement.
{"title": "Sb dissolved in CoSi₂", "series": ["Guests in CoSi₂, between the sites", "Guests in CoSi₂, on the Co site", "Guests in CoSi₂, on the Si site", "Sb in silicides, between the sites", "Sb in silicides, on a metal's site", "Sb in silicides, on a non-metal's site"], "method": "Plane-wave PAW DFT in our DFT code, in a neutral periodic cell of the ideal crystal, of fixed size, at 0 K, with no zero-point energy or spin–orbit coupling. The learned potential PET-OMat-S 1.0 proposed starting structures, and gives none of the values. r²SCAN relaxed them with quicker settings: a 2×2×2 k-mesh, a smearing of 0.2 eV, coarser grids, larger cores for a host's late metals, and plane waves that fade out around 390 eV. r²SCAN's energies are single points at those structures, on a 5×5×5 mesh (interpolated from a coarser one) with that cutoff at 510 eV and a search for lower electronic and magnetic states, and are extrapolated from a smearing of 0.1 eV to none. PBEsol, RPBE and optB86b-vdW gave single points on the coarse mesh, with spin only where r²SCAN has moments and with those structures stretched to each one's own lattice, and take r²SCAN's correction for the mesh.", "definitions": "A solution energy is that of putting one guest atom in the crystal, and is positive where that costs energy. The guest comes from rhombohedral Sb. A removed host atom goes to a reservoir at either of two limits. Each is where the host meets that pure element (hexagonal close-packed Co; diamond-cubic Si) or, if that comes first, where the other element's vacancies cost nothing. Each method has its own limits, which are named as in r²SCAN. These are outer bounds, which ignore antisites, the host's other compounds and any that the guest would form. A relaxation volume is by how much the defect would swell a free crystal, from the cell's pressure. The strain energy is roughly what that swelling would take off the solution energy, and hasn't been taken off. A route's highest saddle includes the making of any vacancy, and so is its activation energy in equilibrium, along its easiest direction. Routes and sites that aren't listed aren't compared, and may be lower.", "known_errors": "These solution energies haven't been checked against measurements. Interstitials' barriers in compounds haven't been checked against measurements. In compounds, activation energies were on average 51% off the measured ones, and 9 of 10 were too high. That misses our mark for the values. In tests, a final mesh 1.6 times as dense moved 9 solution energies by 0.03 eV on average (0.9% of their size, and 0.06 eV at most). Cells of twice the size moved 15 solution energies by 0.05 eV on average (1.4% of their size, and 0.19 eV at most). VASP in our DFT code's place moved 9 solution energies by 0.01 eV on average (0.3% of their size, and 0.03 eV at most).", "doubts": ["Some of these results are doubtful; see the notes after them."], "host": {"name": "CoSi₂", "structure": "fluorite", "space_group": "Fm-3m (225)", "r²SCAN lattice constants, Å": [5.316, 5.316, 5.316], "r²SCAN bulk modulus, GPa": 197, "supercell": "192 sites, at least 15.04 Å from their images", "formation energy, eV per atom": {"r²SCAN": -0.41, "PBEsol": -0.58, "RPBE": -0.41, "optB86b-vdW": -0.45}, "r²SCAN mean Bader charges, e": {"Co": -1.16, "Si": 0.58}, "r²SCAN chemical potentials, in eV from the pure elements'": {"Co-rich": {"Co": 0.0, "Si": -0.62}, "Si-rich": {"Co": -1.23, "Si": 0.0}}}, "sites": {"on the Co site": {"solution energy, eV": {"against pure Co": {"r²SCAN": 3.92, "PBEsol": 4.04, "RPBE": 3.82, "optB86b-vdW": 4.02}, "Co-rich": {"r²SCAN": 3.92, "PBEsol": 4.04, "RPBE": 3.82, "optB86b-vdW": 4.02}, "Si-rich": {"r²SCAN": 2.69, "PBEsol": 2.3, "RPBE": 2.58, "optB86b-vdW": 2.67}}, "agreement": "r²SCAN, PBEsol, RPBE and optB86b-vdW put its value against pure Co from 3.82 to 4.04 eV, a spread of 6% of r²SCAN's value.", "in r²SCAN": {"guest's nearest atoms' distances, Å": {"Si": [2.63, 2.63, 2.63, 2.64, 2.64, 2.64, 2.64, 2.64]}, "guest's Bader charge, e": -0.63, "guest's Bader volume, Å³": 22.4, "guest's moment, μB": 0.0, "relaxation volume, Å³": 20.5, "those distances in the perfect crystal, Å": {"Si": [2.3, 2.3, 2.3, 2.3, 2.3, 2.3, 2.3, 2.3]}, "guest's distance from the site, Å": 0.0, "largest move of a host atom, Å": 0.34, "strain energy of the fixed cell, eV": 0.11, "atoms around the guest (x y z from it, Å)": "Si -1.52 -1.52 1.52; Si 1.52 -1.52 -1.52; Si 1.52 -1.52 1.52; Si -1.52 1.52 1.52; Si -1.52 1.52 -1.52; Si 1.52 1.52 -1.52; Si 1.52 1.53 1.52; Si -1.52 -1.52 -1.53"}}, "on the Si site": {"solution energy, eV": {"against pure Si": {"r²SCAN": 1.73, "PBEsol": 1.72, "RPBE": 1.67, "optB86b-vdW": 1.68}, "Co-rich": {"r²SCAN": 1.12, "PBEsol": 0.86, "RPBE": 1.05, "optB86b-vdW": 1.01}, "Si-rich": {"r²SCAN": 1.73, "PBEsol": 1.72, "RPBE": 1.67, "optB86b-vdW": 1.68}}, "agreement": "r²SCAN, PBEsol, RPBE and optB86b-vdW put its value against pure Si from 1.67 to 1.73 eV, a spread of 3% of r²SCAN's value.", "in r²SCAN": {"guest's nearest atoms' distances, Å": {"Co": [2.4, 2.4, 2.4, 2.4], "Si": [2.75, 2.75, 2.75, 2.76, 2.76, 2.76]}, "guest's Bader charge, e": 0.32, "guest's Bader volume, Å³": 17.6, "guest's moment, μB": 0.0, "relaxation volume, Å³": 9.9, "those distances in the perfect crystal, Å": {"Co": [2.3, 2.3, 2.3, 2.3], "Si": [2.66, 2.66, 2.66, 2.66, 2.66, 2.66]}, "guest's distance from the site, Å": 0.0, "largest move of a host atom, Å": 0.1, "strain energy of the fixed cell, eV": 0.03, "atoms around the guest (x y z from it, Å)": "Co 1.38 -1.38 1.38; Co -1.39 1.38 1.38; Co 1.38 1.39 -1.38; Co -1.39 -1.39 -1.39; Si 2.75 0.00 0.00; Si 0.00 2.75 0.00; Si 0.00 0.00 2.75; Si 0.00 0.00 -2.76; Si -2.76 0.00 0.00; Si 0.00 -2.76 0.00"}}, "added, as an interstitial": {"solution energy, eV": {"r²SCAN": 3.81, "PBEsol": 3.52, "RPBE": 3.56, "optB86b-vdW": 3.72}, "agreement": "r²SCAN, PBEsol, RPBE and optB86b-vdW put it from 3.52 to 3.81 eV, a spread of 8% of r²SCAN's value.", "in r²SCAN": {"form": "The guest is on a site of Co, 0.13 Å from its centre. An atom of Co (2.5 Å from the guest) lies off the sites, 2.38 Å from an atom of Si.", "guest's nearest atoms' distances, Å": {"Co": [2.5], "Si": [2.59, 2.59, 2.59, 2.6, 2.76, 2.76, 2.76, 2.76]}, "guest's Bader charge, e": -0.47, "guest's Bader volume, Å³": 21.5, "guest's moment, μB": 0.0, "relaxation volume, Å³": 24.2, "atoms around the guest (x y z from it, Å)": "Co 0.00 0.00 2.50; Si 1.54 1.54 -1.40; Si 1.54 -1.54 -1.40; Si -1.54 1.54 -1.40; Si -1.55 -1.55 -1.41; Si 1.57 -1.57 1.64; Si -1.57 -1.57 1.63; Si -1.57 1.57 1.64; Si 1.57 1.57 1.64", "strain energy of the fixed cell, eV": 0.15}}}, "compared": {"Co-rich": {"lowest of these sites": {"r²SCAN": "Si site", "PBEsol": "Si site", "RPBE": "Si site", "optB86b-vdW": "Si site"}, "each route's highest saddle over the guest on its lowest site, eV": {"as an interstitial": {"r²SCAN": 5.08, "PBEsol": 4.87, "RPBE": 4.61, "optB86b-vdW": 4.82}, "by Si vacancies": {"r²SCAN": 3.21, "PBEsol": 3.02, "RPBE": 2.62, "optB86b-vdW": 2.78}}, "lowest of these routes": {"r²SCAN": "by Si vacancies", "PBEsol": "by Si vacancies", "RPBE": "by Si vacancies", "optB86b-vdW": "by Si vacancies"}}, "Si-rich": {"lowest of these sites": {"r²SCAN": "Si site", "PBEsol": "Si site", "RPBE": "Si site", "optB86b-vdW": "Si site"}, "each route's highest saddle over the guest on its lowest site, eV": {"as an interstitial": {"r²SCAN": 4.46, "PBEsol": 4.01, "RPBE": 3.99, "optB86b-vdW": 4.15}, "by Si vacancies": {"r²SCAN": 3.83, "PBEsol": 3.89, "RPBE": 3.24, "optB86b-vdW": 3.45}}, "lowest of these routes": {"r²SCAN": "by Si vacancies", "PBEsol": "by Si vacancies", "RPBE": "by Si vacancies", "optB86b-vdW": "by Si vacancies"}}}, "notes_on_the_results": {"doubts": ["With the quicker settings r²SCAN also found a structure 0.62 eV under the lowest interstitial, in which the defect has come apart or disordered the host. It isn't counted.", "The route as an interstitial has doubts, which its own record lists.", "The route by Si vacancies has doubts, which its own record lists."]}, "run_times": ["r²SCAN relaxation of the perfect supercell, in our DFT code (192 atoms): 121 s on 16 vCPUs (AMD EPYC).", "r²SCAN single points at the full cutoff, on the fine mesh with a search for lower electronic states, and on the coarse mesh, in our DFT code (192 atoms): 898 s on 32 vCPUs (AMD EPYC).", "single points in PBEsol, RPBE, optB86b-vdW, in our DFT code (192 atoms): 211 s on 8 vCPUs (AMD EPYC).", "relaxations of a reference crystal or molecule in each functional, in our DFT code, 8 runs (2 to 8 atoms): 6 to 54 s each on 8 vCPUs (AMD EPYC).", "a search for single sites' forms with the learned potential PET-OMat-S 1.0, which only proposes structures, 2 runs (192 atoms): 83 to 127 s each on 4 vCPUs (AMD EPYC, Intel Xeon).", "r²SCAN relaxations of one site, in our DFT code, 2 runs (192 atoms): 148 to 154 s each on 8 vCPUs (AMD EPYC 9755, Intel Xeon 6975P-C).", "r²SCAN single points at the full cutoff, on the fine mesh with a search for lower electronic states, and on the coarse mesh, in our DFT code, 6 runs (192 to 193 atoms): 61 to 118 s each on one H100.", "single points in PBEsol, RPBE, optB86b-vdW, in our DFT code, 3 runs (192 to 193 atoms): 12 to 71 s each on one H100.", "a search for forms and paths with the learned potential PET-OMat-S 1.0, which only proposes structures, 2 runs (193 atoms): 1,725 to 3,102 s each on 8 vCPUs (Intel Xeon).", "a stretch of the search for the lowest path, which is many r²SCAN relaxations and elastic bands, in our DFT code (193 atoms): 420 s on one H100."]}